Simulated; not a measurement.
{"formula": "Li2TiGeO5", "space_group": "P4/nmm", "property": "relaxed structure and ground state", "method": {"name": "r²SCAN+rVV10", "program": "dft", "in_general": "The crystal is relaxed with density functional theory in a plane-wave PAW code, using r²SCAN+rVV10, with spin. That is r²SCAN, a meta-GGA functional, with the nonlocal rVV10 term for dispersion forces. DFT starts from a learned potential's guess (PET-MAD or PET-OMat) where that lies near the starting structure, and from the starting structure too where the guess goes far. A few collinear magnetic orders are tried wherever a moment survives, and the relaxation keeps the starting symmetry unless such an order lowers it. All this is at 0 K, for perfectly ordered crystals, without zero-point energy, spin–orbit coupling or a Hubbard U."}, "structure": {"origin_choice": 2, "cell": {"a": 6.595, "c": 4.39}, "sites": [["Li", "4d", 0, 0, 0], ["Ti", "2c", 0.25, 0.25, 0.3897], ["Ge", "2b", 0.75, 0.25, 0.5], ["O", "2c", 0.25, 0.25, 0.7782], ["O", "8i", 0.25, 0.5366, 0.2644]], "relaxed_in": "r²SCAN+rVV10", "starting_structure": "a calculated one from the Materials Project", "before_relaxation": {"space_group": "P4/nmm", "origin_choice": 2, "cell": {"a": 6.659, "c": 4.553}, "sites": [["Li", "4d", 0, 0, 0], ["Ti", "2c", 0.25, 0.25, 0.3956], ["Ge", "2b", 0.75, 0.25, 0.5], ["O", "2c", 0.25, 0.25, 0.7726], ["O", "8i", 0.25, 0.5364, 0.2685]]}}, "values": {"volume_Å3_per_atom": 10.61, "density_g_per_cm3": 3.73, "formation_energy_eV_per_atom": -2.568, "cohesive_energy_eV_per_atom": 5.51, "band_gap_eV": 4.12, "least_direct_gap_eV": 4.36, "magnetic_order": "none"}, "notes_on_the_results": {"notes": ["Relaxed Li₂TiGeO₅: space group P4/nmm, 18 atoms in the primitive cell, 10.61 Å³ per atom, 3.73 g/cm³", "Neighbours: Li has 6 O (4 at 2.03 and 2 at 2.53 Å). Ti has 5 O (1 at 1.71 and 4 at 1.97 Å) [TiO₅ square pyramid]. Ge has 4 O at 1.75 Å [GeO₄ tetrahedron]. O1 has 1 Ti at 1.71 Å and 4 Li at 2.53 Å. O2 has 1 Ge at 1.75 Å, 1 Ti at 1.97 Å and 2 Li at 2.03 Å. The shortest Li–Ti distance is 2.89 Å, Li–Ge 3.20 Å, Li–Li 3.30 Å and Ti–Ge 3.33 Å.", "Formation energy: −2.568 eV per atom, from bcc Li (space group Im-3m), ω-Ti (space group P6/mmm, lower in r²SCAN+rVV10 than its usual form), Ge (space group Fd-3m) and O₂ molecules.", "Magnetism: no moments survive from a start with parallel spins.", "Band gap (r²SCAN+rVV10): 4.12 eV, indirect, from Γ to M. The least direct gap is 4.36 eV, at Γ."]}, "run_times": {"this_calculation": ["r²SCAN+rVV10 single point, 2 runs (18 atoms): 12 s (192 k-points) and 16 s (48 k-points, spin-polarised) on 4 vCPUs (Intel Xeon).", "r²SCAN+rVV10 relaxation (18 atoms, 48 k-points, 6 steps): 13 s on 4 vCPUs (Intel Xeon).", "r²SCAN+rVV10 single point with band energies (18 atoms, 48 k-points, bands at 60 k-points): 6 s on 16 vCPUs (AMD EPYC).", "r²SCAN+rVV10 single point with band energies, 2 runs (18 atoms, 48 k-points): 6 s (bands at 6 k-points) and 8 s (bands at 12 k-points) on 4 vCPUs (Intel Xeon).", "Together these used 5.3 vCPU-minutes."]}}